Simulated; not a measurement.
{"formula": "MoFe2", "space_group": "P6_3/mmc", "property": "optical response and colour of a metal", "method": {"name": "r²SCAN", "program": "dft", "known_error": "In our tests on 21 metals, its reflectance near 633 nm missed the measured one by 4 percentage points in the median, but by 19 to 28 in copper, TiN and AuAl₂, and in an earlier test by 38 in VN."}, "notes": ["The spectrum is that of independent particles, without local fields or spin–orbit coupling. The free electrons' damping isn't calculated, but taken as 0.1 eV. The transitions between bands are smeared by 0.1 eV, and their lifetimes, which would smooth peaks and dips, are left out.", "A reflectance is a flat surface's at normal incidence, and the colour is that of its mirror reflection in daylight. They and ε are means over polarisations. The film is free-standing and has that mean ε, and the sunlight is AM1.5G. The sphere is far smaller than the wavelength, and a value for a range is a mean over photon energy.", "These are the figures of the magnetic order that is given, and can change much with that order. The plasma energy and colour can be far off if the moments are false.", "The lowest plasmon is taken as the first energy at which ε₁ rises through zero with an ε₂ under 2, or under 5 if that zero is sharp. The strongest peak of energy loss can lie far higher. Over 8 eV ε₁ often grazes zero, so the plasmon can be many eV wide, and another zero could have counted. Its energy hasn't been tested against measurement.", "The remaining notes are on the crystal's structure and ground state.", "r²SCAN puts the magnetic metals Cr, Fe and Co too low in energy beside many of their compounds, so one that has been made can seem unstable, most of all where that element is among its competing phases.", "r²SCAN can give a metal moments that are too large, or that the real one lacks, and can choose the wrong order."], "structure": {"cell": {"a": 4.804, "c": 7.828}, "sites": [["Mo", "4f", "1/3", "2/3", 0.0607], ["Fe", "2a", 0, 0, 0], ["Fe", "6h", 0.8304, 0.6608, 0.25]], "relaxed_in": "r²SCAN", "starting_structure": "a calculated one from the Materials Project"}, "values": {"unscreened_plasma_energy_of_free_electrons_eV": 3.07, "polarisation_of_plasmon_and_onset": "none, as they are those of the mean ε", "lowest_plasmon_eV": 9.67, "interband_onset_eV": null, "reflectance_percent": {"450 nm": 62, "550 nm": 61, "633 nm": 62, "650 nm": 62}, "permittivity_at_633_nm": {"ε1": 3.8, "ε2": 39}, "interband_ε2": {"0.5 eV": 67, "0.75 eV": 54, "1 eV": 48, "1.25 eV": 40, "1.5 eV": 40, "2 eV": 38, "3 eV": 20, "5 eV": 9.1}, "colour_CIELAB": {"L*": 83, "a*": 0, "b*": 0, "C*": 0}, "sunlight_absorbed_by_an_opaque_piece_percent": 38, "daylight_through_a_10_nm_film_percent": 12, "width_of_hyperbolic_range_eV": 0.0, "absorption_of_a_small_sphere_in_water_um2_per_um3": {"400 to 700 nm": 9.3, "700 to 1350 nm": 3.1}, "mean_interband_ε2_from_800_to_2500_nm": 48}, "ground_state": {"method": "r²SCAN", "program": "dft", "energy_above_hull_meV_per_atom": 141, "magnetic_order": "ferromagnetic"}, "notes_on_the_results": {"notes": ["The free electrons' plasma energy is 3.07 eV (3.0 across c and 3.1 along c). The mean ε₁ first rises through zero at 0.49 eV, but with an ε₂ of 76 that is too damped to count as a plasmon. The lowest zero that is sharp, or has little loss, is the plasmon at 9.67 eV.", "Up to 8 eV, the mean ε₂ of the transitions between bands has a local peak of 23 at 4.0 eV. It is already over 1 at 0.3 eV, the lowest energy that is looked at, so no onset is given. A clear window, in which it stays under 1 just above the plasmon, is looked for only where the plasmon lies under 5 eV.", "At 633 nm, depending on the polarisation, it reflects 61% across c and 64% along c, a contrast of 3 points.", "Between 0.5 and 5 eV, a small sphere of it in water absorbs with its most prominent peak at 3.48 eV, where its cross-section for each volume is 22 μm² per μm³ and ε is −2.5 + 16i for the polarisation that absorbs most. By 5 eV that cross-section has risen further, to 43. The sphere's plasmon needs ε₁ near −3.5 and a small ε₂.", "From 2.06 eV to 2.36 eV, ε₁ is negative for one polarisation and positive for another, and that is the widest of several such stretches. But to count as hyperbolic it has to be larger in size than ε₂ in both, and no such range is 0.05 eV wide. Within that stretch it comes nearest at 2.12 eV, where ε is 1.5 + 33i across c and −1.9 + 38i along c."]}, "run_times": {"this_property": ["r²SCAN single point with independent-particle optics (12 atoms, 700 k-points, 110 empty bands, spin-polarised): 20 min on 16 vCPUs (AMD EPYC)."]}}